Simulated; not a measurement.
{"formula": "Ti8Au2C3N3", "space_group": "P-3m1", "property": "optical response and colour of a metal", "method": {"name": "r²SCAN", "program": "dft", "known_error": "In our tests on 21 metals, its reflectance near 633 nm missed the measured one by 4 percentage points in the median, but by 19 to 28 in copper, TiN and AuAl₂, and in an earlier test by 38 in VN."}, "notes": ["The spectrum is that of independent particles, without local fields or spin–orbit coupling. The free electrons' damping isn't calculated, but taken as 0.1 eV. The transitions between bands are smeared by 0.1 eV, and their lifetimes, which would smooth peaks and dips, are left out.", "A reflectance is a flat surface's at normal incidence, and the colour is that of its mirror reflection in daylight. They and ε are means over polarisations. The film is free-standing and has that mean ε, and the sunlight is AM1.5G. The sphere is far smaller than the wavelength, and a value for a range is a mean over photon energy.", "The lowest plasmon is taken as the first energy at which ε₁ rises through zero with an ε₂ under 2, or under 5 if that zero is sharp. The strongest peak of energy loss can lie far higher. Over 8 eV ε₁ often grazes zero, so the plasmon can be many eV wide, and another zero could have counted. Its energy hasn't been tested against measurement."], "values": {"unscreened_plasma_energy_of_free_electrons_eV": 2.25, "least_unscreened_plasma_energy_over_polarisations_eV": 1.4, "polarisation_of_plasmon_and_onset": "across c", "lowest_plasmon_eV": 12.17, "interband_onset_eV": null, "reflectance_percent": {"450 nm": 45, "550 nm": 55, "633 nm": 54, "650 nm": 54}, "permittivity_at_633_nm": {"ε1": -0.88, "ε2": 18}, "interband_ε2": {"0.5 eV": 78, "0.75 eV": 75, "1 eV": 52, "1.25 eV": 45, "1.5 eV": 27, "2 eV": 19, "3 eV": 12, "5 eV": 9.1}, "plasmonic_quality_−ε1/ε2_at_633_nm": 0.05, "colour_CIELAB": {"L*": 78, "a*": 0, "b*": 9, "C*": 9}, "sunlight_absorbed_by_an_opaque_piece_percent": 40, "daylight_through_a_10_nm_film_percent": 29, "width_of_hyperbolic_range_eV": 0.0, "absorption_of_a_small_sphere_in_water_um2_per_um3": {"400 to 700 nm": 19, "700 to 1350 nm": 4.5}, "mean_interband_ε2_from_800_to_2500_nm": 54}, "structure": {"cell": {"a": 3.04, "c": 23.374}, "sites": [["Ti", "2c", 0, 0, 0.1559], ["Ti", "2c", 0, 0, 0.3482], ["Ti", "2d", "1/3", "2/3", 0.0518], ["Ti", "2d", "1/3", "2/3", 0.447], ["Au", "2d", "1/3", "2/3", 0.2522], ["C", "1a", 0, 0, 0], ["C", "2d", "1/3", "2/3", 0.8906], ["N", "1b", 0, 0, 0.5], ["N", "2d", "1/3", "2/3", 0.6043]], "relaxed_in": "r²SCAN", "starting_structure": "a calculated one from the Open Quantum Materials Database"}, "ground_state": {"method": "r²SCAN", "program": "dft", "energy_above_hull_meV_per_atom": 46, "magnetic_order": "none"}, "notes_on_the_results": {"notes": ["The free electrons' plasma energy is 2.25 eV (2.6 across c and 1.4 along c). The plasmon is given for light polarised across c, where the crystal conducts best. That polarisation's ε₁ first rises through zero at 0.20 eV, but with an ε₂ of 171 that is too damped to count as a plasmon. The lowest zero that is sharp, or has little loss, is the plasmon at 12.17 eV.", "Up to 8 eV, the mean ε₂ of the transitions between bands has a local peak of 9.7 at 5.4 eV. For light polarised across c, the ε₂ of the transitions between bands is already over 1 at 0.3 eV, the lowest energy that is looked at, so no onset is given. A clear window, in which it stays under 1 just above the plasmon, is looked for only where the plasmon lies under 5 eV.", "At 633 nm, by axis, ε is −2.9 + 16i across c and 3.1 + 23i along c.", "Between 0.5 and 5 eV, a small sphere of it in water absorbs with its most prominent peak at 4.00 eV, where its cross-section for each volume is 40 μm² per μm³ and ε is 0.28 + 7.7i for the polarisation that absorbs most. The sphere's plasmon needs ε₁ near −3.5 and a small ε₂.", "From 5.37 eV to 6.19 eV, ε₁ is negative for one polarisation and positive for another, and that is the widest of several such stretches. But to count as hyperbolic it has to be larger in size than ε₂ in both, and no such range is 0.05 eV wide. Within that stretch it comes nearest at 5.79 eV, where ε is −0.93 + 8.1i across c and 1.3 + 11i along c."]}, "run_times": {"this_property": ["r²SCAN single point with independent-particle optics (16 atoms, 392 k-points, 182 bands, k·p interpolation between the k-points): 2.1 min on 4 vCPUs (AMD EPYC)."]}}